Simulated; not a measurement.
{"film": "amorphous InGaZnO₄ of low density (5.24 g/cm³)", "defect": "one added H", "method": "Plane-wave PAW DFT in VASP 6.6.1, with the potentials In_d, Ga_d_GW, Zn, O and H, at 450 eV, in a periodic amorphous cell of about 72 metal atoms, made self-consistent at the one k-point (¼, ¼, ¼). Each run begins with a rough one in PBEsol, which in a charged cell gives a BRMIX warning, as it starts from neutral atoms. Every run is a single point at a structure that r²SCAN relaxed in our DFT code, in a cell that a learned potential had quenched. A defect's structure is a minimum from a search about one site. It needn't be the lowest there, nor its charge the stable one. The cell has one defect for about 100 O, and a uniform background cancels any charge. Its O are matched to the perfect film's by the least movement, which also names any vacant site, and a distance from the defect is from the nearest of that site and its H. The O K edge is the absorption of X-rays by one O's 1s electron, in the dipole approximation, as the mean of three polarisations. The cell is made self-consistent, without spin, with a whole 1s electron or half of one taken from that O and from the cell, in the meta-GGA r²SCAN or LAK. With that density held, the empty levels are found at four special k-points. A line's energy is its level, plus the cost in total energy of the whole hole in the same functional, plus one constant for each method, which puts crystalline ZnO's highest peak at 537.6 eV, the median of seven published spectra, which span 1.1 eV. Lines are Gaussians, 1 eV wide at half height, and there are no vibrations or excitations of a second electron. Everything is for 528 to 548 eV. The edge is where the cross-section first reaches 0.25 Mb, the mean energy is weighted by it, and a peak is a maximum that stands out by 3% of the highest. An initial-state shift is the depth of r²SCAN's 1s level with no hole, less the mean in the perfect cell. For that, the levels of the half of the atoms that lie furthest from the defect are aligned with the perfect cell's. The O is the hydroxyl's, or at a vacancy the one within 4 Å whose level the vacancy changes most, up or down. It's compared with the O at the same site of the perfect film. A film's spectrum would be the mean over all its O. The initial-state shifts aren't corrected for the charged defect's periodic images or background. In, Ga and Zn count as bonded to O within 2.65, 2.35 and 2.5 Å, and to H within 2.45, 2.2 and 2.25, and H to O within 1.3.", "film's_making": "The film is modelled by 8 cubic, periodic and stoichiometric cells of 168 atoms, with no surface and no hydrogen of their own. A learned potential cooled each from a melt, at 10 K/ps from 1,900 to 700 K, in a swollen box that it then released, which left it less dense, with wider voids. r²SCAN relaxed the cells to zero pressure, though a cube keeps a shear stress of about 1 GPa, and aged them: it put a vacancy (neutral, and +2) or a proton at each O, or a hydride beside each metal atom, relaxed, undid that and relaxed again, and kept any form that was over 0.04 eV lower with no O–O or metal–metal bond. A wider search can still find lower ones. A sputtered or ALD film isn't made so, and its structure may differ.", "known_errors": "At three sites in r²SCAN with a whole hole, a 3×3×3 mesh in place of the four k-points changed the cross-section by 1% on average, and moved the edge and peaks by at most 0.1 eV, though a faint peak can come or go. No larger cell was tried, and no second code has repeated a spectrum.", "lab_check": "Six measured peaks of crystalline β-Ga₂O₃, In₂O₃ and Mg(OH)₂ were compared with our nearest ones. On the scale that we had fixed beforehand, from the highest peaks of ZnO and MgO, r²SCAN's with a whole hole were 1.0 eV off on average, or 30% of the peaks' spacing, which misses our bar of 15%. That matched different peaks of MgO, so after seeing the spectra we set the scale here on ZnO alone. On it the miss is 0.5 eV (15%) with a whole hole in either functional, which is no fresh test. Half a hole does as well on the oxides, but gives no separate first peak in the hydroxide. The heights weren't checked, and we found no measured spectrum of a film like these or of a defect.", "series": "O K edges: added H atoms in amorphous InGaZnO₄ of low density (5.24 g/cm³)", "cell": {"name": "cell 1, site 128", "atoms_with_no_defect": "In24 Ga24 Zn24 O96", "side_Å": 13.43, "film's_density_g/cm³": 5.24}, "charge": "+1", "hydrogen_is": "a hydroxyl", "atoms_within_4_Å_of_the_defect_or_described_below,_by_their_numbers_in_this_cell,_xyz_in_Å": "H 168: 0.00 0.00 0.00; O 83: 0.48 -0.84 0.14; O 139: -0.15 1.86 -0.45; Ga 27: 2.24 -0.52 -0.30; Zn 50: -0.42 -2.11 1.40; Zn 55: 1.27 2.29 0.87; O 128: 0.97 1.12 2.44; O 130: 2.73 1.31 -0.25; O 89: -2.40 -1.81 1.06; O 150: 1.37 1.09 -2.74; Ga 29: 0.37 2.50 -2.08; O 84: -3.19 1.42 -0.27; In 16: -1.80 3.02 0.12; Zn 61: -3.43 -0.13 0.89; O 160: 2.89 -1.47 -1.66; Zn 70: 1.25 -0.40 3.53; O 103: 3.54 -0.91 0.98; O 92: 0.50 -2.20 3.17; O 153: -0.48 3.35 1.92; O 155: -0.68 -3.89 0.60", "about_this_form": ["A wider search in r²SCAN has since found a lower form at this site and charge."], "O": "atom 83", "is": "a hydroxyl's O", "neighbours_(and_how_many_O_each_metal_has)": "Ga at 1.84 Å (4 O), Zn at 2.00 Å (4 O); H at 0.982 Å", "from_the_defect_Å": 0.98, "in_the_perfect_film": "Ga at 1.79 Å (4 O), Zn at 1.91 Å (4 O), Zn at 1.96 Å (4 O)", "moved_from_there_Å": 0.29, "initial-state_shift_in_r²SCAN_eV": 0.9, "of_which_the_change_from_the_perfect_film_eV": 1.26, "absorption_in_the_perfect_film": {"cross-section_in_Mb_at_every_0.5_eV_from_528_eV": {"r²SCAN, whole hole": "0.00 0.00 0.00 0.00 0.00 0.01 0.04 0.12 0.23 0.34 0.47 0.72 0.97 1.05 0.96 0.92 1.04 1.10 0.99 0.79 0.61 0.57 0.57 0.55 0.56 0.53 0.46 0.39 0.34 0.32 0.32 0.35 0.34 0.31 0.31 0.32 0.31 0.31 0.34 0.37 0.41", "r²SCAN, half a hole": "0.00 0.00 0.00 0.00 0.01 0.02 0.05 0.11 0.19 0.27 0.38 0.53 0.75 0.90 0.85 0.90 1.13 1.27 1.30 1.09 0.91 0.83 0.76 0.79 0.79 0.72 0.61 0.51 0.45 0.42 0.42 0.43 0.39 0.37 0.37 0.35 0.35 0.36 0.38 0.42 0.46", "LAK, whole hole": "0.00 0.00 0.00 0.00 0.00 0.02 0.06 0.14 0.26 0.39 0.59 0.81 0.94 0.95 0.92 0.95 1.05 1.02 0.89 0.69 0.57 0.56 0.54 0.53 0.53 0.50 0.44 0.38 0.32 0.30 0.31 0.33 0.31 0.30 0.31 0.31 0.30 0.32 0.35 0.38 0.42"}, "peaks_in_eV_(and_Mb)": {"r²SCAN, whole hole": "534.4 (1.05), 536.4 (1.11), 543.7 (0.35)", "r²SCAN, half a hole": "534.6 (0.90), 536.8 (1.31)", "LAK, whole hole": "534.3 (0.96), 536.1 (1.06)"}, "edge_eV": {"r²SCAN, whole hole": 532.1, "r²SCAN, half a hole": 532.36, "LAK, whole hole": 531.97}, "mean_energy_eV": {"r²SCAN, whole hole": 538.43, "r²SCAN, half a hole": 538.88, "LAK, whole hole": 538.35}}, "absorption_with_the_defect": {"cross-section_in_Mb_at_every_0.5_eV_from_528_eV": {"r²SCAN, whole hole": "0.00 0.00 0.00 0.00 0.00 0.00 0.00 0.00 0.00 0.02 0.06 0.15 0.27 0.40 0.60 0.90 1.12 1.19 1.30 1.42 1.44 1.31 1.11 0.93 0.77 0.69 0.58 0.48 0.45 0.44 0.39 0.34 0.31 0.30 0.30 0.31 0.30 0.31 0.34 0.36 0.37", "r²SCAN, half a hole": "0.00 0.00 0.00 0.00 0.00 0.00 0.00 0.00 0.01 0.02 0.06 0.11 0.19 0.27 0.39 0.57 0.74 0.78 0.85 1.02 1.19 1.23 1.23 1.29 1.34 1.28 1.07 0.89 0.80 0.69 0.59 0.51 0.47 0.45 0.42 0.38 0.36 0.37 0.38 0.40 0.40", "LAK, whole hole": "0.00 0.00 0.00 0.00 0.00 0.00 0.00 0.00 0.00 0.02 0.06 0.14 0.26 0.43 0.69 0.99 1.17 1.22 1.29 1.33 1.35 1.21 1.03 0.88 0.75 0.67 0.57 0.46 0.43 0.42 0.39 0.35 0.31 0.30 0.30 0.30 0.29 0.31 0.33 0.35 0.36"}, "peaks_in_eV_(and_Mb)": {"r²SCAN, whole hole": "537.9 (1.45)", "r²SCAN, half a hole": "540.1 (1.34)", "LAK, whole hole": "537.9 (1.35)"}, "edge_eV": {"r²SCAN, whole hole": 533.94, "r²SCAN, half a hole": 534.41, "LAK, whole hole": 533.97}, "mean_energy_eV": {"r²SCAN, whole hole": 539.34, "r²SCAN, half a hole": 540.22, "LAK, whole hole": 539.28}}, "change_from_the_perfect_film_eV": {"edge": {"r²SCAN, whole hole": 1.84, "r²SCAN, half a hole": 2.05, "LAK, whole hole": 2.0}, "mean energy": {"r²SCAN, whole hole": 0.91, "r²SCAN, half a hole": 1.34, "LAK, whole hole": 0.94}}, "run_times": ["r²SCAN ground state, with core levels and field gradients, in VASP, 2 runs (168 to 169 atoms): 1,015 to 1,159 s each on 16 vCPUs (AMD EPYC).", "r²SCAN single point with a core hole, and its absorption at that density, in VASP, 2 runs (168 to 169 atoms): 2,130 to 2,926 s each on 16 vCPUs (AMD EPYC, Intel Xeon).", "r²SCAN single point with half a core hole, and its absorption at that density, in VASP, 2 runs (168 to 169 atoms): 1,935 to 2,647 s each on 16 vCPUs (AMD EPYC, Intel Xeon).", "LAK single point with a core hole, and its absorption at that density, in VASP, 2 runs (168 to 169 atoms): 2,475 to 3,490 s each on 16 vCPUs (AMD EPYC, Intel Xeon).", "LAK ground state, with core levels and field gradients, in VASP, 2 runs (168 to 169 atoms): 1,158 to 1,302 s each on 16 vCPUs (AMD EPYC)."]}